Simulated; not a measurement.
{"formula": "SrPtTeO6", "space_group": "P312", "property": "dielectric response", "method": {"name": "r²SCAN perturbation theory, at 0 K", "program": "dft", "known_error": "In our tests against measurements, in r²SCAN, electronic permittivities under 5, in transition metals' compounds, were typically 10% off (4 crystals), and static ones under 20 were 4% off (85, mostly measured at room temperature)."}, "notes": ["The indices and the reflectance, at normal incidence, hold well below the gap and above the vibrations, and the polarisability is by Clausius and Mossotti's relation. A single permittivity is a mean over directions, and the single index and the reflectance follow from the mean electronic permittivity. The principal indices are listed lowest first, and the birefringence is their spread.", "Tensors have x along a and y in the plane of a and b, and a Born tensor is that of the atom at its site's listed position, with a row for each direction of the field.", "The listed frequencies are harmonic, at Γ and transverse, with each degenerate set given once. Stability away from Γ wasn't calculated.", "The static permittivity is for a cell that keeps its shape, so it leaves out any part from a piezoelectric strain.", "The values leave out spin–orbit coupling.", "The remaining notes are on the crystal's structure and ground state.", "In our tests on compounds of Rh, Ir, Pd, Pt or Au with oxygen or a halogen, the gap in r²SCAN was typically 30 to 50% narrower than HSE06's, which may itself be too wide."], "structure": {"cell": {"a": 5.232, "c": 5.404}, "sites": [["Sr", "1a", 0, 0, 0], ["Pt", "1d", "1/3", "2/3", 0.5], ["Te", "1f", "2/3", "1/3", 0.5], ["O", "6l", 0.3734, 0.01, 0.6998]], "relaxed_in": "r²SCAN", "starting_structure": "a calculated one, made by putting other elements into a structure from the Materials Project or the Crystallography Open Database and relaxing it with the learned potential PET-OMat"}, "values": {"static_permittivity": 8.68, "electronic_permittivity": 4.06, "ionic_permittivity": 4.62, "refractive_index": 2.01, "principal_refractive_indices": [1.744, 2.137, 2.137], "birefringence": 0.393, "reflectance_below_the_gap": 0.113, "electronic_polarisability_Å3_per_formula_unit": 15.4, "static_permittivity_tensor": [[9.7, 0, 0], [0, 9.7, 0], [0, 0, 6.64]], "electronic_permittivity_tensor": [[4.57, 0, 0], [0, 4.57, 0], [0, 0, 3.04]], "born_charges_e": [{"site": "Sr", "mean": 2.81, "tensor": [[2.49, 0, 0], [0, 2.49, 0], [0, 0, 3.44]]}, {"site": "Pt", "mean": 2.5, "tensor": [[3.08, 0, 0], [0, 3.08, 0], [0, 0, 1.36]]}, {"site": "Te", "mean": 4.65, "tensor": [[5.73, 0, 0], [0, 5.73, 0], [0, 0, 2.48]]}, {"site": "O", "mean": -1.66, "tensor": [[-1.35, 0.55, 0.49], [0.05, -2.42, -0.19], [0.48, -0.11, -1.21]]}], "infrared_active_frequencies_cm-1": [126, 138, 186, 227, 257, 296, 322, 505, 552, 579, 591, 616, 667], "permittivity_that_each_adds": [1.31, 0.92, 0.02, 0.06, 0.03, 0.08, 0.38, 1.41, 0.0, 0.13, 0.0, 0.23, 0.04], "other_optical_frequencies_cm-1": [327, 594, 676], "highest_polar_longitudinal_frequency_cm-1": 684}, "ground_state": {"method": "r²SCAN", "program": "dft", "energy_above_hull_meV_per_atom": 0, "magnetic_order": "none"}, "notes_on_the_results": {"notes": ["Of the 4.62 that the ions add to the mean permittivity, 1.41 comes from the vibration at 505 cm⁻¹ (kinetic energy 89% O), 1.31 from that at 126 cm⁻¹ (82% Sr) and 0.92 from that at 138 cm⁻¹ (63% Sr, 20% Pt and 16% O). The polar vibrations' mean frequency, weighted by what each adds and taken over inverse squares, is 179 cm⁻¹.", "The lowest optical vibration's kinetic energy is 82% Sr, and the highest one's 100% O."]}, "run_times": {"this_property": ["r²SCAN DFPT Γ-point phonons, permittivity and Born charges with their ground state (9 atoms, 5×5×5 k-mesh, further k-points of its own for the field's response): 22 s on 16 vCPUs (AMD EPYC)."]}}